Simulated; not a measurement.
{"formula": "MgZn7Se8", "space_group": "F-43m", "property": "a dopant's or impurity's charge states, levels and formation energy", "of": {"defect": "Ta on Zn's site", "site": ["Zn", "4b", 0.5, 0.5, 0.5]}, "series": ["Guests on Zn's site in MgZn7Se8 (F-43m)", "Ta on Zn's site in different crystals"], "results": {"r²SCAN": {"method": {"name": "r²SCAN supercell at one k-point, searched from several starting structures in PBEsol, corrected for its size, and set against HSE06's band edges, with the energies of the states that are stable or nearly so from a larger supercell of 128 atoms", "program": "VASP 6.6.1 for the supercells and the alignment of the band edges, and our DFT code for the host's permittivities, gap in HSE06 and competing phases, with our own scripts for the search, the relaxations and the size correction", "known_error": "As it's run here, against 33 measured levels of 4d and 5d metals on a site (21 in Si or Ge), this method was 0.18 eV off on average, or 14% of the gap (35% at worst), and mostly too high, where guessing mid-gap is 26% off. Any that it didn't find in the gap (5) count as at its edge. That passed our mark. The tests of the method as it's run here weren't blind: the calculation, and our rules for which values count, were refined after results on those cases had been seen, though nothing was fitted to them. Formation energies were checked only for 8 interstitial 3d metals in Si, and were 0.43 eV (16%) from measured ones on average, and mostly too low.", "formation_energies": "They are VASP's, all raised by 0.02 eV, which is our DFT code's difference from it on single points at a charge of +1, each with its own elements. That is because VASP's PAW files here are lighter."}, "values": {"host_band_gap_in_HSE06_eV": 2.5, "stable_charges": [3, 2, 1, 0], "further_charges_may_be_stable": true, "transition_levels": [{"charges": "+3/+2", "above_valence_band_eV": 0.57, "below_conduction_band_eV": 1.92}, {"charges": "+2/+1", "above_valence_band_eV": 0.93, "below_conduction_band_eV": 1.56}, {"charges": "+1/0", "above_valence_band_eV": null, "below_conduction_band_eV": null}], "formation_energy_with_fermi_level_at_valence_band_top_eV": {"+3": -0.78, "+2": -0.21, "+1": 0.72, "0": null}, "formation_energy_with_fermi_level_in_mid_gap_eV": 1.97, "growth_for_these_energies": {"favours_the_defect": "most", "chemical_potentials_from_elements_at_0_K_eV": {"Ta": -0.07, "Zn": -0.24}, "in_equilibrium_with": ["the phases into which the crystal would decompose, in its place", "solid Ta₃Se₂ (structure by analogy)", "solid ZnSe from the Materials Project", "solid MgTa₄Se₈ (structure by analogy)", "solid MgSe from the Materials Project"]}, "unpaired_electrons": {"+3": 0, "+2": 1, "+1": 2}}, "bader_charges": {"method": "Bader's partition of r²SCAN's density in our DFT code, on VASP's structures and spins, in units of e. They are usually much smaller than formal charges.", "by_the_cell's_charge": {"+3": {"guest": 1.91, "atom_that_it_replaces": 0.84, "nearest_neighbours": [{"element": "Se", "count": 4, "mean_charge": -0.82, "in_the_perfect_crystal": -0.84}]}, "+2": {"guest": 1.74, "atom_that_it_replaces": 0.84, "nearest_neighbours": [{"element": "Se", "count": 4, "mean_charge": -0.86, "in_the_perfect_crystal": -0.84}]}, "+1": {"guest": 1.51, "atom_that_it_replaces": 0.84, "nearest_neighbours": [{"element": "Se", "count": 4, "mean_charge": -0.9, "in_the_perfect_crystal": -0.84}]}}}, "second_code": {"method": "Our DFT code repeated the stable states in r²SCAN as single points on VASP's structures and spins, with its own PAW files and its own energies of the elements. It then searched each for a lower electronic state, with the spin free and the atoms held. The structures, the band edges, any change in a larger supercell and any hydrogen-like estimate are taken from the first calculation, so those aren't checked.", "levels_above_valence_band": {"(+3/+2)": {"VASP_eV": 0.57, "dft_eV": 0.55, "difference_as_percent_of_the_gap": -0.8}, "(+2/+1)": {"VASP_eV": 0.93, "dft_eV": 0.94, "difference_as_percent_of_the_gap": 0.1}}, "formation_energy_from_the_elements_in_mid_gap": {"VASP_eV": 2.12, "dft_eV": 2.14, "difference_as_percent": 0.9}, "search_by_charge": {"+3": "It found no state more than 0.05 eV lower.", "+2": "It found no state more than 0.05 eV lower.", "+1": "It found no state more than 0.05 eV lower."}}, "g0w0": {"method": "Our DFT code ran G₀W₀ from r²SCAN, without spin–orbit coupling, on the host's own cell, with a k-mesh of 2×2×2, and on the defect's closed shells, with the supercell's 64 sites and one k-point. A closed shell's quasiparticle gives the level with the atoms held, and our own code corrects that for the cell's size, taking its charge as a point. VASP's energy of the relaxation that follows is added where an electron leaves, and subtracted where one arrives. A level that takes several electrons at once is the mean of its steps. These levels weren't converged in the cell's size or checked against measurements, and a d or f level can depend strongly on the functional from which G₀W₀ starts.", "host's_gap_eV": 2.88, "levels": {"(+3/+2)": {"r²SCAN's_level_as_percent_of_HSE06's_gap": 23, "G₀W₀'s_level_above_its_valence_band_eV": 0.84, "as_percent_of_its_gap": 29, "steps": [{"from_charge": 3, "to_charge": 2, "G₀W₀'s_level_with_the_atoms_held_eV": 1.21, "r²SCAN's_relaxation_energy_eV": 0.28, "change_in_a_larger_supercell_eV": -0.09}]}}}}, "HSE06": {"method": {"name": "HSE06 supercell at one k-point, with the atoms relaxed from where r²SCAN left them after a search in PBEsol, and corrected for its size, with r²SCAN's changes of energy in a larger supercell of 128 atoms", "program": "Our DFT code, after the semilocal runs in VASP 6.6.1, with our own scripts for the search, the relaxations and the size correction", "known_error": "As it's run here, against 33 measured levels of 4d and 5d metals on a site (21 in Si or Ge), this method was 0.12 eV off on average, or 10% of the gap (32% at worst), and mostly too high, where guessing mid-gap is 26% off. Any that it didn't find in the gap (6) count as at its edge. That passed our mark. The tests of the method as it's run here weren't blind: the calculation, and our rules for which values count, were refined after results on those cases had been seen, though nothing was fitted to them."}, "values": {"host_band_gap_eV": 2.5, "stable_charges": [3, 2, 1, 0], "further_charges_may_be_stable": true, "transition_levels": [{"charges": "+3/+2", "above_valence_band_eV": 0.43, "below_conduction_band_eV": 2.07}, {"charges": "+2/+1", "above_valence_band_eV": 0.91, "below_conduction_band_eV": 1.59}, {"charges": "+1/0", "above_valence_band_eV": null, "below_conduction_band_eV": null}], "capture_of_a_carrier": {"charge_before": 2, "captures": "electron", "zero_phonon_line_eV": 1.59, "relaxation_energy_eV": 0.29, "mean_phonon_energy_meV": 24, "huang_rhys_factor": 12.0, "classical_barrier_to_nonradiative_capture_eV": 1.44, "emission_peak_if_radiative_eV": 1.3, "emission_width_at_300_K_eV": 0.3}}}, "DD-RSH-CAM": {"method": {"name": "DD-RSH-CAM supercell at one k-point, with the atoms relaxed from where r²SCAN left them after a search in PBEsol, and corrected for its size, with r²SCAN's changes of energy in a larger supercell of 128 atoms", "program": "Our DFT code, after the semilocal runs in VASP 6.6.1, with our own scripts for the search, the relaxations and the size correction", "known_error": "As it's run here, against 31 measured levels of 4d and 5d metals on a site (21 in Si or Ge), this method was 0.17 eV off on average, or 13% of the gap (32% at worst), and mostly too high, where guessing mid-gap is 25% off. Any that it didn't find in the gap (6) count as at its edge. That passed our mark. It gave no value for 2 more. The tests of the method as it's run here weren't blind: the calculation, and our rules for which values count, were refined after results on those cases had been seen, though nothing was fitted to them."}, "values": {"host_band_gap_eV": 3.2, "stable_charges": [3, 2, 1, 0], "transition_levels": [{"charges": "+3/+2", "above_valence_band_eV": 0.62, "below_conduction_band_eV": 2.58}, {"charges": "+2/+1", "above_valence_band_eV": 1.13, "below_conduction_band_eV": 2.07}, {"charges": "+1/0", "above_valence_band_eV": 2.91, "below_conduction_band_eV": 0.29}], "capture_of_a_carrier": {"charge_before": 2, "captures": "electron", "zero_phonon_line_eV": 2.07, "relaxation_energy_eV": 0.3, "mean_phonon_energy_meV": 25, "huang_rhys_factor": 11.9, "classical_barrier_to_nonradiative_capture_eV": 2.6, "emission_peak_if_radiative_eV": 1.77, "emission_width_at_300_K_eV": 0.31}}}}, "formation_energy_from_the_elements_in_mid_gap": {"about": "The guest comes from its element at 0 K, and any atom that it replaces returns to its own, so no compound limits their chemical potentials. The Fermi level is in the middle of HSE06's gap, and each method has its own lowest charge there. The elements have r²SCAN's structures and magnetic orders in each method, but for weak moments and moves worth under 0.05 eV, and any change that r²SCAN found in a larger supercell is added in each. Unless it's noted otherwise, the r²SCAN and rev-vdW-DF2 values are VASP's, shifted by our DFT code's difference from it on single points in r²SCAN. The HSE06 value comes from the same code and supercells as its levels, with no dispersion forces. The rev-vdW-DF2 value comes from single points in VASP on r²SCAN's structures and spins, at each charge within 0.5 eV of the lowest in r²SCAN. HSE06's and rev-vdW-DF2's formation energies haven't been checked against measurements.", "r²SCAN": {"program": "VASP, shifted towards our DFT code", "charge": 1, "energy_eV": 2.14}, "HSE06": {"no_value": "It isn't settled in this method."}, "rev-vdW-DF2": {"program": "VASP, shifted towards our DFT code", "charge": 1, "energy_eV": 2.57}, "agreement": {"on_the_sign": "they agree", "spread_eV": 0.43, "spread_as_percent_of_the_mean_size": 18}}, "explaining_quantities": {"about": "These are for the first supercell, and the charges that came out stable, except those whose energy is only an estimate. Each functional relaxes from the last one's structure, and stops once it's predicted to gain under 8 meV more (16 in r²SCAN, after its first step), so distances may be a few hundredths of an Å off its own minimum, or still the last one's. One k-point can split bonds that should be equal, by as much as 6% for a soft centre in a narrow gap, and so a splitting of that size doesn't show a real distortion. A guest's move off its site may be false too. Orbitals are Kohn–Sham ones at the supercell's one k-point, which misses the band edges, and count from that functional's own valence-band top with no correction for the cell's charge, so they aren't transition levels. The nearest atoms needn't all be bonded.", "host_band_edges_on_r²SCAN's_structure_with_the_mean_potentials_aligned": {"r²SCAN": {"valence_band_top_eV": 0.0, "conduction_band_bottom_eV": 1.95}, "HSE06": {"valence_band_top_eV": -0.34, "conduction_band_bottom_eV": 2.16}}, "host_static_permittivity_in_r²SCAN_principal_values": [9.2, 9.2, 9.2], "r²SCAN": {"moments_and_shares": "within VASP's atomic spheres", "nearest_atoms_of_the_replaced_atom_Å": {"Se": [2.47, 2.47, 2.47, 2.47]}, "by_charge": {"+3": {"nearest_atoms_Å": {"Se": [2.41, 2.43, 2.43, 2.43]}, "guest_off_its_site_Å": 0.04, "largest_move_of_a_host_atom_Å": 0.2, "the_cell's_moment_μB": 0, "highest_filled_orbital": {"eV": -0.31, "percent_on_the_guest": 2}, "lowest_empty_orbital": {"eV": 1.24, "percent_on_the_guest": 68}}, "+2": {"nearest_atoms_Å": {"Se": [2.48, 2.49, 2.49, 2.49]}, "guest_off_its_site_Å": 0.04, "largest_move_of_a_host_atom_Å": 0.13, "the_cell's_moment_μB": 1, "moment_on_the_guest_μB": 0.69, "highest_filled_orbital": {"eV": 0.74, "percent_on_the_guest": 67}, "lowest_empty_orbital": {"eV": 1.19, "percent_on_the_guest": 71}}, "+1": {"nearest_atoms_Å": {"Se": [2.55, 2.55, 2.55, 2.55]}, "guest_off_its_site_Å": 0.01, "largest_move_of_a_host_atom_Å": 0.09, "the_cell's_moment_μB": 2, "moment_on_the_guest_μB": 1.31, "highest_filled_orbital": {"eV": 0.97, "percent_on_the_guest": 72}, "lowest_empty_orbital": {"eV": 2.41, "percent_on_the_guest": 55}}}}, "HSE06": {"moments_and_shares": "Hirshfeld's and Voronoi's, in our DFT code", "nearest_atoms_of_the_replaced_atom_Å": {"Se": [2.47, 2.47, 2.47, 2.47]}, "by_charge": {"+3": {"nearest_atoms_Å": {"Se": [2.41, 2.43, 2.43, 2.43]}, "guest_off_its_site_Å": 0.04, "largest_move_of_a_host_atom_Å": 0.2, "the_cell's_moment_μB": 0, "highest_filled_orbital": {"eV": -0.34, "percent_on_the_guest": 1}, "lowest_empty_orbital": {"eV": 1.76, "percent_on_the_guest": 54}}, "+2": {"nearest_atoms_Å": {"Se": [2.48, 2.48, 2.48, 2.48]}, "guest_off_its_site_Å": 0.03, "largest_move_of_a_host_atom_Å": 0.13, "the_cell's_moment_μB": 1, "moment_on_the_guest_μB": 0.77, "highest_filled_orbital": {"eV": 0.67, "percent_on_the_guest": 52}, "lowest_empty_orbital": {"eV": 1.86, "percent_on_the_guest": 57}}, "+1": {"nearest_atoms_Å": {"Se": [2.53, 2.53, 2.53, 2.54]}, "guest_off_its_site_Å": 0.02, "largest_move_of_a_host_atom_Å": 0.07, "the_cell's_moment_μB": 2, "moment_on_the_guest_μB": 1.53, "highest_filled_orbital": {"eV": 0.96, "percent_on_the_guest": 58}, "lowest_empty_orbital": {"eV": 3.01, "percent_on_the_guest": 38}}}}, "DD-RSH-CAM": {"moments_and_shares": "Hirshfeld's and Voronoi's, in our DFT code", "nearest_atoms_of_the_replaced_atom_Å": {"Se": [2.47, 2.47, 2.47, 2.47]}, "by_charge": {"+3": {"nearest_atoms_Å": {"Se": [2.41, 2.42, 2.42, 2.42]}, "guest_off_its_site_Å": 0.03, "largest_move_of_a_host_atom_Å": 0.19, "the_cell's_moment_μB": 0, "highest_filled_orbital": {"eV": -0.35, "percent_on_the_guest": 1}, "lowest_empty_orbital": {"eV": 2.24, "percent_on_the_guest": 53}}, "+2": {"nearest_atoms_Å": {"Se": [2.47, 2.47, 2.47, 2.47]}, "guest_off_its_site_Å": 0.02, "largest_move_of_a_host_atom_Å": 0.12, "the_cell's_moment_μB": 1, "moment_on_the_guest_μB": 0.79, "highest_filled_orbital": {"eV": 0.6, "percent_on_the_guest": 50}, "lowest_empty_orbital": {"eV": 2.36, "percent_on_the_guest": 57}}, "+1": {"nearest_atoms_Å": {"Se": [2.53, 2.53, 2.53, 2.53]}, "guest_off_its_site_Å": 0.02, "largest_move_of_a_host_atom_Å": 0.07, "the_cell's_moment_μB": 2, "moment_on_the_guest_μB": 1.55, "highest_filled_orbital": {"eV": 0.9, "percent_on_the_guest": 57}, "lowest_empty_orbital": {"eV": 3.6, "percent_on_the_guest": 41}}, "0": {"nearest_atoms_Å": {"Se": [2.52, 2.58, 2.58, 2.58]}, "guest_off_its_site_Å": 0.3, "largest_move_of_a_host_atom_Å": 0.35, "the_cell's_moment_μB": 3, "moment_on_the_guest_μB": 2.13, "highest_filled_orbital": {"eV": 2.3, "percent_on_the_guest": 50}, "lowest_empty_orbital": {"eV": 4.02, "percent_on_the_guest": 5}}}}}, "structure": {"host": {"relaxed_in": "r²SCAN", "relaxed_by": "our DFT code", "cell": {"a": 11.404}, "sites": [["Mg", "4a", 0, 0, 0], ["Zn", "4b", 0.5, 0.5, 0.5], ["Zn", "24g", 0.0001, 0.25, 0.25], ["Se", "16e", 0.128, 0.128, 0.128], ["Se", "16e", 0.6251, 0.6251, 0.6251]], "starting_structure": "an ordered model of a disordered alloy, made by putting other elements into a structure from the Materials Project or the Crystallography Open Database and relaxing it with the learned potential PET-OMat"}, "defect_in_r²SCAN": {"supercell_vectors_Å": [[0.0, 11.404, 0.0], [-11.404, 0.0, 0.0], [0.0, 0.0, 11.404]], "the_16_nearest_atoms_from_the_guest_by_charge_Å": {"+3": [["Se", -1.39, -1.39, 1.39], ["Se", -1.43, 1.39, -1.39], ["Se", 1.38, -1.43, -1.39], ["Se", 1.39, 1.39, 1.43], ["Zn", 2.93, 2.93, -0.08], ["Zn", 0.08, 2.93, -2.93], ["Zn", 2.93, 0.08, -2.94], ["Zn", -0.13, -2.98, -2.93], ["Zn", -0.13, 2.93, 2.98], ["Zn", 2.94, -0.13, 2.98], ["Zn", -2.98, -0.13, -2.94], ["Zn", -2.98, 2.93, 0.13], ["Zn", 2.94, -2.98, 0.13], ["Zn", -2.99, 0.09, 2.99], ["Zn", 0.09, -2.99, 2.99], ["Zn", -2.99, -2.99, -0.09]], "+2": [["Se", -1.42, 1.42, -1.46], ["Se", 1.39, 1.42, 1.5], ["Se", -1.4, -1.46, 1.46], ["Se", 1.4, -1.48, -1.44], ["Zn", 2.89, 2.88, -0.04], ["Zn", 2.9, 0.03, -2.9], ["Zn", 0.04, 2.9, -2.91], ["Zn", -2.93, 2.89, 0.07], ["Zn", -0.09, 2.9, 2.94], ["Zn", 2.91, -0.11, 2.94], ["Zn", -2.94, -0.11, -2.91], ["Zn", -0.09, -2.95, -2.91], ["Zn", 2.91, -2.95, 0.09], ["Zn", -2.93, 0.03, 2.93], ["Zn", -2.93, -2.96, -0.05], ["Zn", 0.06, -2.95, 2.94]], "+1": [["Se", -1.49, 1.47, -1.47], ["Se", 1.47, 1.47, 1.48], ["Se", 1.47, -1.49, -1.47], ["Se", -1.47, -1.48, 1.47], ["Zn", 0.02, 2.89, -2.89], ["Zn", 2.89, 0.02, -2.89], ["Zn", 2.89, 2.89, -0.02], ["Zn", -0.04, 2.89, 2.91], ["Zn", 2.89, -0.04, 2.91], ["Zn", -2.91, 2.89, 0.04], ["Zn", 2.89, -2.91, 0.04], ["Zn", -2.91, -0.05, -2.89], ["Zn", -0.05, -2.91, -2.89], ["Zn", -2.91, 0.02, 2.91], ["Zn", 0.02, -2.91, 2.91], ["Zn", -2.91, -2.91, -0.03]]}}}, "notes": {"on all the methods": ["Charges from +3 to −3 were calculated, in a supercell of 64 atoms whose images lie 11.4 Å apart. There, at one mean-value k-point, away from Γ, VASP relaxed 109 defect structures with PBEsol, and then, with r²SCAN, the best at each charge that the defect held. A relaxation stops, often at its first step in the second functional, once it is predicted to gain under 4 meV more in the first or 8 meV in the second (16 after its first step), and that gain is counted. One that runs out of steps may have up to 50 meV left. The size correction (after Kumagai and Oba) uses a static permittivity of 9.2. Of the structures in PBEsol, 28 began from random distortions on the reported site, at charges of +3, +2, +1, 0 and −1, and nine of these came to no usable end. Where PBEsol left other forms near the best there, the lowest few were relaxed in r²SCAN too. Last, seven in PBEsol began from the best structure of a nearby charge. That stage found no clearly lower state that is counted. Each of two sites of Zn had its own search through the charges. The numbers here are for the site Zn1, on which the defect costs least in PBEsol at a charge of +3.", "The levels on the other site are only for information, and are from r²SCAN's energies in the first supercell, counted from HSE06's valence-band top. On Zn2 it costs 0.07 eV more in mid-gap, and has (+3/+2) at 0.58 eV; (+2/+1) at 1.05 eV; (+1/0) at 2.48 eV.", "Only the nearest neighbours are listed, so longer bonds may be left out.", "An element's sites are numbered in the order in which the structure lists them.", "Every value leaves out spin–orbit coupling, which in r²SCAN narrows the host's gap by 0.12 eV (6%). It is strong in the 5d shell of Ta, so any level or spin that involves that shell is less sure.", "The host was relaxed with its symmetry kept. On a coarser k-mesh that both codes took, VASP's gap with the supercell's PAW files differs from our DFT code's in HSE06 by −0.019 eV (−0.7%), and in DD-RSH-CAM by −0.023 eV (−0.7%).", "DD-RSH-CAM's share of exact exchange comes from the electronic permittivity in r²SCAN, and wasn't made self-consistent. Fitted to the screening in the random-phase approximation on r²SCAN's bands, its inverse range is 1.22 Å⁻¹.", "The search can still miss a lower structure. In 91 settled defects of a random sample, twelve further random starting structures at each charge that they held lowered the least energy at some Fermi level by over 0.1 eV in 11, in r²SCAN's first supercell. The median of those falls was 0.4 eV (17% of the gap), and the largest 1.9 eV. Counting unstable charges too, 27 of 424 states fell by over 0.1 eV. This record's values include no such further random structures.", "To scale any error here, 0.1 eV is 4% of this crystal's gap in HSE06. The tests and other runs of ours that the methods' notes cite mostly used earlier builds of the programs."], "on r²SCAN": ["Aligned by the mean electrostatic potential, HSE06's valence-band top lies 0.34 eV below r²SCAN's, and its conduction-band bottom 0.20 eV above r²SCAN's, whose gap is 1.95 eV with the supercell's settings. Unless it is said below, a deep level stays put while those edges move, so its depth changes by that edge's shift.", "With r²SCAN, VASP also relaxed the states that are stable or nearly so in a larger supercell, of 128 atoms whose images lie 16.1 Å apart, and corrected them likewise. That changed their energies by +0.18 eV at +3, +0.08 eV at +2, +0.03 eV at +1 and +0.08 eV at 0. The results include those changes, while the structures and the relaxation that follows a capture are the first cell's. Any other charge takes the change of the nearest one that was repeated. Counting from the valence-band top, the first cell alone gave (+3/+2) at 0.67 eV; (+2/+1) at 0.99 eV; (+1/0) not settled.", "The level (+1/0) isn't given: a further electron may well be held like the one before it, but this method can't show how deeply. It isn't known whether the defect can turn negative.", "At a charge of +3, it has 4 Se at 2.42 Å, where Zn had 4 Se at 2.47 Å. At a charge of +2, with one unpaired electron and 86% of the atoms' spin on one Ta, it has 4 Se at 2.49 Å, where Zn had 4 Se at 2.47 Å. At a charge of +1, with two unpaired electrons and 87% of the atoms' spin on one Ta, it has 4 Se at 2.55 Å, where Zn had 4 Se at 2.47 Å.", "These energies put the crystal 8 meV per atom above its competing phases of other formulas, which is within the functional's error, so it is taken as level with them, which narrows the chemical potentials' range or fixes them.", "Of that relaxation, 0.07 eV is the correction for the cell's size, mostly for the ions' polarisation beyond it. The motion and its forces are only those within the cell. By the forces that set off that motion, the phonons' mean energy is 23 meV, and so the Huang–Rhys factor is 11. That makes the band 0.18 eV wide at half its height in the cold, and 0.28 eV at 300 K. The two states' parabolas cross 1.7 eV up, which is the classical barrier to capture without light. Any error in HSE06's gap passes into these energies. Stiff modes rule the phonons' mean energy, so the Huang–Rhys factor is a lower bound. This isn't the light of a transition within Ta's own d or f shells, which wasn't calculated. In our tests of an earlier version of this method in GaN, emission peaks were 0.15 to 0.9 eV too low, or 4 to 26% of its gap.", "Where Ta has a partly filled d or f shell, its levels are less sure, since r²SCAN misplaces such a shell.", "These further numbers aren't settled. By r²SCAN's own states, at +3, +2, +1, 0, −1, −2 and −3, (+1/0) lies 0.07 eV inside the conduction band.", "These numbers aren't settled, and are only for information. With the Fermi level at the valence-band top, the formation energy came out at 3.19 eV or less at a charge of 0. A bound isn't a run's energy, but that of the next charge with a weakly bound carrier added.", "With the Fermi level at the valence-band top, the formation energy is 6.09 eV at a charge of −1, 9.31 eV at −2 and 12.18 eV at −3. By these runs those charges are never stable, and in a larger cell the defect may not keep them.", "With the Fermi level less than 0.26 eV above the valence-band top its energy is below zero, so it would form until it had pushed the Fermi level back.", "The size correction reaches 1.6 eV in the first supercell, so the energy at a charge of +3 is less sure. HSE06 often makes so wide a gap too narrow, by a few tenths of an eV or, in the widest, by over 2 eV, so levels may lie further from one edge or both than is given, and one just inside the true gap may be missed. The edges' error also passes into the formation energies of charged states, and of those with a shallow or localised carrier.", "The chemical potentials rest on energies at 0 K in r²SCAN, by our DFT code, of the elements, the host and any competing phases, each relaxed within its symmetry and searched for lower magnetic states in small cells. Those phases were picked from lists of known and predicted crystals by earlier calculations and learned potentials' estimates, so one may have been missed. Unmeasured cells that seem to be only the host with a little of the guest weren't counted.", "The potentials depend on a compound of which our lists have no measured structure. If it isn't really so stable, the defect would usually cost less."], "on HSE06": ["Our DFT code then relaxed the perfect cell and seven of the defect's structures in HSE06, on the same lattice. The perfect cell's atoms hardly moved. The valence-band top and the gap of 2.50 eV are HSE06's by our DFT code for the crystal's own cell, whose atoms were relaxed likewise, but on a k-mesh and with its symmetry kept. That hardly changed the gap.", "At each structure's end our DFT code searched for a lower electronic state, with the net spin free. The atoms were held in that search, so it can miss a state that is lower only once they have moved. For the states that count it found none more than 0.03 eV lower.", "With r²SCAN, VASP also relaxed the states that are stable or nearly so in a larger supercell, of 128 atoms whose images lie 16.1 Å apart, and corrected them likewise. That changed their energies by +0.18 eV at +3, +0.08 eV at +2, +0.03 eV at +1 and +0.08 eV at 0. HSE06 wasn't run in that cell, and its energies at those charges are given the same changes. Any other charge takes the change of the nearest one that was repeated.", "As the Fermi level rises through the gap, the defect's charge goes from +3 to +2, then +1, then 0. (+3/+2) lies 0.43 eV above the valence-band top and 2.07 eV below the conduction-band bottom. (+2/+1) lies 0.91 eV above the valence-band top and 1.59 eV below the conduction-band bottom. (+1/0) isn't settled: at a charge of 0, a further electron may well be held like the one before it, but this method can't show by how much. It isn't known whether the defect can turn negative.", "Counting from the valence-band top, the study from r²SCAN's energies, in the same gap, has (+3/+2) at 0.57 eV; (+2/+1) at 0.93 eV; (+1/0) not settled.", "At a charge of +3, it has 4 Se at 2.42 Å, where Zn had 4 Se at 2.47 Å. At a charge of +2, with one unpaired electron and 77% of the atoms' spin on one Ta, it has 4 Se at 2.48 Å, where Zn had 4 Se at 2.47 Å. At a charge of +1, with two unpaired electrons and 77% of the atoms' spin on one Ta, it has 4 Se at 2.54 Å, where Zn had 4 Se at 2.47 Å.", "The defect's own relaxation in HSE06 gained 0.01 eV at +3, 0.02 eV at +2, 0.02 eV at +1, 0.01 eV at 0, 0.03 eV at −1, 0.05 eV at −2 and 0.02 eV at −3.", "At a charge of +2 the defect can capture an electron from the conduction-band bottom, which frees 1.59 eV. The atoms then move, by 2.0 amu^½ Å in mass-weighted distance, and give 0.29 eV to phonons, so the emission peaks at 1.30 eV. Of that relaxation, 0.08 eV is the correction for the cell's size, mostly for the ions' polarisation beyond it. The motion and its forces are only those within the cell. By the forces that set off that motion, the phonons' mean energy is 24 meV, and so the Huang–Rhys factor is 12. That makes the band 0.20 eV wide at half its height in the cold, and 0.30 eV at 300 K. The two states' parabolas cross 1.4 eV up, which is the classical barrier to capture without light. Any error in HSE06's gap passes into these energies. Stiff modes rule the phonons' mean energy, so the Huang–Rhys factor is a lower bound. This isn't the light of a transition within Ta's own d or f shells, which wasn't calculated. This hybrid's light, as it's calculated here, wasn't checked against measurement.", "Where Ta has a partly filled d or f shell, its levels are less sure, since its starting structures and spins come from semilocal functionals, and a hybrid too can misplace such a shell.", "These further numbers aren't settled. By HSE06's own states, at +3, +2, +1, 0, −1, −2 and −3, (+1/0) lies 0.06 eV inside the conduction band.", "HSE06 often makes so wide a gap too narrow, by a few tenths of an eV or, in the widest, by over 2 eV, so levels may lie further from one edge or both than is given, and one just inside the true gap may be missed."], "on DD-RSH-CAM": ["Our DFT code then relaxed the perfect cell and eight of the defect's structures in DD-RSH-CAM, on the same lattice. The perfect cell's atoms moved by up to 0.01 Å, which gained 0.02 eV, and the defect's structures were given the same moves beforehand. The valence-band top and the gap of 3.20 eV are DD-RSH-CAM's by our DFT code for the crystal's own cell, whose atoms were relaxed likewise, but on a k-mesh and with its symmetry kept. That hardly changed the gap. DD-RSH-CAM's share of exact exchange falls from 100% at short range to 16% at long range, which is the inverse of the crystal's electronic permittivity, and is half way between at 0.4 Å.", "At each structure's end our DFT code searched for a lower electronic state, with the net spin free. The atoms were held in that search, so it can miss a state that is lower only once they have moved. For the states that count it found none more than 0.03 eV lower.", "With r²SCAN, VASP also relaxed the states that are stable or nearly so in a larger supercell, of 128 atoms whose images lie 16.1 Å apart, and corrected them likewise. That changed their energies by +0.18 eV at +3, +0.08 eV at +2, +0.03 eV at +1 and +0.08 eV at 0. DD-RSH-CAM wasn't run in that cell, and its energies at those charges are given the same changes. Any other charge takes the change of the nearest one that was repeated.", "As the Fermi level rises through the gap, the defect's charge goes from +3 to +2, then +1, then 0. (+3/+2) lies 0.62 eV above the valence-band top and 2.58 eV below the conduction-band bottom. (+2/+1) lies 1.13 eV above the valence-band top and 2.07 eV below the conduction-band bottom. (+1/0) lies 2.91 eV above the valence-band top and 0.29 eV below the conduction-band bottom. No negative state was found to be stable in the gap (though the crossing (0/−1) lies only 0.31 eV inside the conduction band).", "Counting from the valence-band top, the study from r²SCAN's energies, in HSE06's gap of 2.5 eV, has (+3/+2) at 0.57 eV; (+2/+1) at 0.93 eV; (+1/0) not settled.", "At a charge of +3, it has 4 Se at 2.42 Å, where Zn had 4 Se at 2.47 Å. At a charge of +2, with one unpaired electron and 79% of the atoms' spin on one Ta, it has 4 Se at 2.47 Å, where Zn had 4 Se at 2.47 Å. At a charge of +1, with two unpaired electrons and 77% of the atoms' spin on one Ta, it has 4 Se at 2.53 Å, where Zn had 4 Se at 2.47 Å. At a charge of 0, with three unpaired electrons and 71% of the atoms' spin on one Ta, it has 4 Se at 2.52 to 2.58 Å, where Zn had 4 Se at 2.47 Å, and lies 0.3 Å off the site.", "The defect's own relaxation in DD-RSH-CAM gained 0.02 eV at +3, 0.03 eV at +2, 0.03 eV at +1, 0.02 eV at 0, 0.05 eV at −1, 0.51 eV at −2 and 0.07 eV at −3.", "At a charge of +2 the defect can capture an electron from the conduction-band bottom, which frees 2.07 eV. The atoms then move, by 1.9 amu^½ Å in mass-weighted distance, and give 0.30 eV to phonons, so the emission peaks at 1.77 eV. Of that relaxation, 0.08 eV is the correction for the cell's size, mostly for the ions' polarisation beyond it. The motion and its forces are only those within the cell. By the forces that set off that motion, the phonons' mean energy is 25 meV, and so the Huang–Rhys factor is 12. That makes the band 0.21 eV wide at half its height in the cold, and 0.31 eV at 300 K. The two states' parabolas cross 2.6 eV up, which is the classical barrier to capture without light. Any error in DD-RSH-CAM's gap passes into these energies. Stiff modes rule the phonons' mean energy, so the Huang–Rhys factor is a lower bound. This isn't the light of a transition within Ta's own d or f shells, which wasn't calculated. This hybrid's light, as it's calculated here, wasn't checked against measurement.", "Where Ta has a partly filled d or f shell, its levels are less sure, since its starting structures and spins come from semilocal functionals, and a hybrid too can misplace such a shell."]}, "run_times": ["HSE06 single point, with a search for lower states, in our DFT code, 2 runs (64 atoms): 235 to 621 s each on 8 vCPUs (AMD EPYC, Intel Xeon).", "HSE06 relaxation, with a search for lower states, in our DFT code, 8 runs (64 atoms): 91 to 1,551 s each on 8 vCPUs (AMD EPYC, Intel Xeon).", "HSE06 band edges of the host in our DFT code (16 atoms): 20 s on 16 vCPUs (AMD EPYC).", "HSE06 relaxation of the host's own cell in our DFT code (16 atoms): 105 s on 8 vCPUs (Intel Xeon).", "HSE06 band edges of the host in our DFT code (16 atoms): 64 s on 8 vCPUs (AMD EPYC).", "DD-RSH-CAM single point, with a search for lower states, in our DFT code, 2 runs (64 atoms): 280 to 530 s each on 8 vCPUs (AMD EPYC, Intel Xeon).", "DD-RSH-CAM relaxation, with a search for lower states, in our DFT code, 9 runs (64 atoms): 210 to 8,462 s each on 8 vCPUs (AMD EPYC, Intel Xeon).", "DD-RSH-CAM band edges of the host in our DFT code (16 atoms): 48 s on 16 vCPUs (AMD EPYC).", "DD-RSH-CAM relaxation of the host's own cell in our DFT code (16 atoms): 224 s on 8 vCPUs (Intel Xeon).", "DD-RSH-CAM band edges of the host in our DFT code (16 atoms): 260 s on 8 vCPUs (Intel Xeon).", "HSE06 single point of a reference in our DFT code, 2 runs (1 to 2 atoms): 13 to 15 s each on 8 vCPUs (AMD EPYC).", "r²SCAN single point, with a search for lower states, in our DFT code, 4 runs (64 atoms): 57 to 302 s each on 8 vCPUs (AMD EPYC, Intel Xeon).", "r²SCAN single point of a reference in our DFT code, 2 runs (1 to 2 atoms): 4 to 16 s each on 8 vCPUs (AMD EPYC, Intel Xeon).", "G₀W₀ of the host in our DFT code (16 atoms): 23 s on 16 vCPUs (AMD EPYC).", "G₀W₀ of a doped supercell in our DFT code (64 atoms): 344 s on 16 vCPUs (Intel Xeon)."]}